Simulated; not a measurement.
{"formula": "KLu3F10", "space_group": "P6_3mc", "property": "Bader charges", "method": {"name": "r²SCAN, with Bader's analysis of the density", "program": "our DFT code", "known_error": "In our tests on over 100 crystals, our DFT code's and VASP's mean charges of an element differed by 0.01 e in the median, and by about 0.3 e at most, in perchlorates, where our DFT code's match a calculation with all the electrons."}, "notes": ["A Bader charge is not an oxidation state: in a salt it's usually smaller, and in an alloy it also counts how the atoms share the space.", "Our own script averages the atoms' charges, and gives any maximum of the density on a bond between two like atoms of a non-metal or metalloid to those atoms.", "The remaining notes are on the crystal's structure and ground state.", "r²SCAN puts Lu's filled 4f levels above fluorine's 2p band, so a fluoride's gap can be too narrow in r²SCAN. In our tests two Lu fluorides' gaps lay 1.2 to 1.3 eV under those with Y in place of Lu, against 0.2 to 0.3 in HSE06.", "The gap of a halide in r²SCAN is typically 25 to 35% too narrow, by our tests."], "values": {"mean_charges_e": {"K": 0.92, "Lu": 2.38, "F": -0.81}, "mean_basin_volumes_Å3": {"K": 19.1, "Lu": 11.1, "F": 13.0}}, "structure": {"cell": {"a": 8.019, "c": 13.106}, "sites": [["K", "2a", 0, 0, 0], ["K", "2b", "1/3", "2/3", 0.2482], ["Lu", "6c", 0.174, 0.826, 0.742], ["Lu", "6c", 0.4941, 0.5059, 0.5019], ["F", "2b", "1/3", "2/3", 0.4553], ["F", "2b", "1/3", "2/3", 0.7899], ["F", "6c", 0.1104, 0.8896, 0.2082], ["F", "6c", 0.1832, 0.8168, 0.5657], ["F", "6c", 0.222, 0.778, 0.0391], ["F", "6c", 0.4824, 0.5176, 0.6774], ["F", "12d", 0.0027, 0.3374, 0.8717]], "relaxed_in": "r²SCAN", "starting_structure": "a measured one from the Crystallography Open Database"}, "ground_state": {"method": "r²SCAN", "program": "our DFT code", "energy_above_hull_meV_per_atom": 0, "magnetic_order": "none"}, "run_times": {"this_property": ["Our DFT code, r²SCAN single point with Bader charges (56 atoms, 75 k-points): 83 s on 16 vCPUs (Intel Xeon)."]}}